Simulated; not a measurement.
{"fragment": "AlH3F", "formula": "AlH3F", "face": "D0₂₃-ZrAl₃(110)", "about": "Part of a network of reactions for the thermal atomic layer deposition of ZrAl3 on itself. The slab was cut from the crystal at rev-vdW-DF2's lattice (a = 4.007, c = 17.296 Å), and is 8.6 Å thick, with its lowest 57% of atoms held and Al outermost. In rev-vdW-DF2 it had the lowest surface energy of 26 endings of 5 low-index faces that aren't polar, each in its smallest cell, at chemical potentials midway between those of the film's equilibria with its two neighbouring solids. In rev-vdW-DF2's tests of this slab with Cl, CO and an adatom, a finer k-mesh than the energies' moved an energy of adsorption by up to 0.03 eV (1.9%), a wider cell (where the site was the same) by 0.01 eV (0.7%), and more held layers by 0.05 eV (3.6%), where the percentages are of those energies' mean size. The film is taken to be this form of the crystal, though it may grow in another, or be amorphous.", "method": "Plane-wave PAW DFT. rev-vdW-DF2 made the structures and vibrations, from starts that learned potentials proposed, and r²SCAN+rVV10, optB88-vdW and RPBE are single points on those structures. optB88-vdW is close kin to rev-vdW-DF2, so their agreement shows little, and RPBE has no dispersion, so it binds large fragments too weakly. A star marks what is adsorbed. Each fragment is alone in its cell on a clean face, where a film that grows is crowded and rough. Energies are electronic, with no zero-point energy unless they say so. The slab is Al66Zr18, with its lowest 48 atoms held, in a cell of 1.47 nm² by 25 Å, with a dipole correction. Its k-mesh is 2×2 shifted for structures and 3×3 shifted for energies, which are extrapolated from a Gaussian smearing of 0.2 eV. Each energy had a search for lower electronic states. rev-vdW-DF2's also tested for a magnet, and the other methods have spin only where it found one. Free molecules and solids were relaxed in rev-vdW-DF2 too, in cells and meshes of their own, and each method has one cutoff for them and the slab. Atoms count as bonded within 1.22 times the sum of their covalent radii plus 0.1 Å, and hollows of different stacking aren't told apart. Wavenumbers are with the slab held still, so by the reduced mass the stretch of a bond to one of its atoms is too low, by up to about half where that atom is much the lighter.", "search": "The learned potential PET-MAD relaxed 40 starts, which were made by docking it at random sites. It then tried 16 changes to the lowest. Another learned potential relaxed 96 more starts. DFT relaxed 5 of the proposed structures.", "known_errors": ["Against 9 binding energies of H, O and small molecules on Ru, Rh and Ir, derived from measurements, the mean absolute error was 0.33 eV (29% of the mean size) in rev-vdW-DF2, 0.49 (43%) in r²SCAN+rVV10, 0.33 (29%) in optB88-vdW and 0.29 (25%) in RPBE. In rev-vdW-DF2, all of them were too strong. RPBE's error is mostly that of NH₃ and two alkanes, which it binds too weakly or not at all. In rev-vdW-DF2, 7 differences between them of over 0.2 eV (0.61 on average) were 25% off, and 100% had the right sign. So rev-vdW-DF2 missed our pass mark (0.2 eV and 25%, with differences under 50% off and 85% right in sign). Trends between faces are barely tested. No measured case had a halogen, a precursor or a large ligand, or was on Mo or a compound.", "In all 26 whole reactions that were checked against tabulated enthalpies (of metal halides, carbonyls and RuO₄), all four methods put the way from the gaseous precursor to the film too far uphill, by a mean 1.6 to 1.9 eV a molecule (47% to 57% of the mean size). Their spread doesn't show this error, and how it's shared among the steps is unknown.", "A random 75 early fragments were searched again, about three times as hard and from another seed. In rev-vdW-DF2 that found a state over 0.1 eV lower (3% of a mean formation energy) in 6 of them, by at most 0.8 eV. The larger ones among them had had about 50 to 65 starts on PET-MAD, where later ones have 112."], "first_starts_that_became_something_else_on_PET-MAD": {"AlH2F* + H*": 11, "AlH3* + F*": 1}, "formation_energy_eV": {"reaction": "Al(solid) + HF(g) + H2(g) → AlH3F*", "rev-vdW-DF2": -2.49, "r²SCAN+rVV10": -2.65, "optB88-vdW": -2.69, "RPBE": -1.86, "range": "0.83 eV, 34% of their mean size (0.20 eV without RPBE)", "signs": "agree"}, "in_rev-vdW-DF2": {"bonded": "Al to 2 Al and 1 Zr; F to 1 Al; H to 1 Al; H to 1 Al and 1 Zr", "bonds_to_the_slab_Å": {"Al1–Al(s)": [2.62, 2.85], "Al1–Zr(s)": [2.98], "F2–Al(s)": [1.9], "H4–Al(s)": [1.75], "H5–Al(s)": [1.92], "H5–Zr(s)": [1.99]}, "own_bonds_Å": {"Al1–F2": 1.83, "Al1–H3": 1.58, "Al1–H4": 1.75, "Al1–H5": 1.86}, "bader_charge_e": -1.47, "bader_charges_e": {"Al1": 1.94, "F2": -0.96, "H3": -0.7, "H4": -0.9, "H5": -0.85}, "work_function_eV": {"clean": 4.21, "with_it": 4.41}, "d_band_centre_of_the_bonded_atoms_when_clean_eV": 1.24, "largest_move_of_a_slab_atom_Å": 0.18, "poses_and_their_eV_above_it_on_the_structures_mesh": [["Al to 2 Al and 1 Zr; F to 1 Al; H to 1 Al; H to 1 Al and 1 Zr", 0.0], ["Al to 2 Al and 1 Zr; F to 1 Al; H to 1 Al and 1 Zr; H to 1 Al", 0.0], ["Al to 3 Al and 1 Zr; F to 1 Al; H to 1 Al; H to 1 Al and 1 Zr", 0.03], ["Al to 3 Al and 1 Zr; F to 1 Al; H to 1 Al and 1 Zr; H to 1 Al", 0.11], ["Al to 4 Al and 1 Zr; F to 1 Al; H to 1 Al (×3)", 0.13]], "structure_Å": "Al1 0.00 0.00 1.47; F2 -1.80 -0.28 1.64; H3 0.78 -0.41 2.78; H4 -0.14 1.74 1.51; H5 0.31 -1.52 0.43; Zr(s) 0.40 -0.73 -1.40; Al(s) -2.31 -0.22 -0.19; Al(s) -0.16 2.00 -0.22; Al(s) 0.91 -3.29 0.00"}, "run_times": ["a search for a fragment's poses with the learned potential PET-MAD (89 atoms): 285 s on 16 vCPUs (Intel Xeon).", "relaxations with a learned potential, and not DFT (89 atoms): 25 s on one shared H100.", "rev-vdW-DF2 relaxation of a slab, 6 runs (84 to 89 atoms): 34 to 211 s each on 16 vCPUs (Intel Xeon).", "rev-vdW-DF2 single point on a slab, with a search for lower electronic states, 4 runs (84 to 89 atoms): 63 to 324 s each on 16 vCPUs (AMD EPYC, Intel Xeon).", "r²SCAN+rVV10 single point on a slab, with a search for lower electronic states, 2 runs (84 to 89 atoms): 99 to 139 s each on 16 vCPUs (AMD EPYC).", "optB88-vdW single point on a slab, with a search for lower electronic states, 2 runs (84 to 89 atoms): 39 to 56 s each on 16 vCPUs (AMD EPYC).", "RPBE single point on a slab, with a search for lower electronic states, 2 runs (84 to 89 atoms): 31 to 64 s each on 16 vCPUs (AMD EPYC).", "rev-vdW-DF2 force constants of an adsorbate by finite differences in the DFT code (89 atoms): 865 s on 16 vCPUs (Intel Xeon)."]}